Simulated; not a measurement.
{"step": "Al(C2H5)(Cp)* → Al(C2H5)* + (Cp)*", "abbreviations": {"Cp": "cyclopentadienyl, C5H5"}, "face": "θ-CuAl₂(101)", "about": "Part of a network of reactions for the thermal atomic layer deposition of CuAl2 on itself. The slab was cut from the crystal at rev-vdW-DF2's lattice (a = 6.044, c = 4.870 Å), and is 6.3 Å thick, with its lowest 42% of atoms held and Al and Cu outermost. In rev-vdW-DF2 its surface energy is 20% above that of the lowest face that was tried, (001), at chemical potentials midway between those of the film's equilibria with its two neighbouring solids. In rev-vdW-DF2's tests of this slab with Cl, CO and an adatom, a finer k-mesh than the energies' moved an energy of adsorption by up to 0.03 eV (2.5%), a wider cell (where the site was the same) by 0.01 eV (1.1%), and more held layers by 0.11 eV (10.4%), where the percentages are of those energies' mean size. By rev-vdW-DF2's static energies this ending would take up more Al even at the film's Al-poor limit, so a lone fragment here binds to a face that would probably be partly covered. The film is taken to be this form of the crystal, though it may grow in another, or be amorphous.", "method": "Plane-wave PAW DFT in our DFT code. rev-vdW-DF2 made the structures and vibrations, from starts that learned potentials proposed, and r²SCAN+rVV10, optB88-vdW and RPBE are single points on those structures. optB88-vdW is close kin to rev-vdW-DF2, so their agreement shows little, and RPBE has no dispersion, so it binds large fragments too weakly. A star marks what is adsorbed. Each fragment is alone in its cell on a clean face, where a film that grows is crowded and rough. Energies are electronic, with no zero-point energy unless they say so. The slab is Al48Cu24, with its lowest 30 atoms held, in a cell of 1.41 nm² by 25 Å, with a dipole correction. Its k-mesh is 2×2 shifted for structures and 3×3 shifted for energies, which are extrapolated from a Gaussian smearing of 0.2 eV. Each energy had a search for lower electronic states. rev-vdW-DF2's also tested for a magnet, and the other methods have spin only where it found one. Wavenumbers are with the slab held still, so by the reduced mass the stretch of a bond to one of its atoms is too low, by up to about half where that atom is much the lighter. Reactants and products are each at their lowest found, and apart, from runs that aren't among those timed here. Atoms count as bonded within 1.22 times the sum of their covalent radii plus 0.1 Å, and hollows of different stacking aren't told apart.", "search": "The learned potential PET-MAD began 32 scans, and refined the lowest, which it also tried at 24 other places. Another learned potential climbed from 32 copies of the lowest tops. DFT tried 3 of the lowest paths, and a lower one may exist. Moves between sites and conformers are taken to be faster than the step. One calculator jumped between all these structures, which is the likely cause of any warning on its trajectory's energy.", "known_errors": ["Against 15 barriers of small molecules on Ru, Rh, Ir and NiAl, derived from measurements (three are those of functionals that match molecular beams, one of them RPBE), the mean absolute error was 0.41 eV (46% of the mean size) in rev-vdW-DF2, 0.50 (55%) in r²SCAN+rVV10, 0.35 (39%) in optB88-vdW and 0.16 (18%) in RPBE. On average rev-vdW-DF2 put the 7 from the gas 0.56 eV (77%) too low, the 5 splittings on the surface 0.29 eV (31%) too low and the 3 recombinations 0.28 eV (22%) too high. In rev-vdW-DF2, 29 differences between them of over 0.2 eV (0.87 on average) were 58% off, and 86% had the right sign. So rev-vdW-DF2 missed our pass mark (0.2 eV and 25%, with differences under 50% off and 85% right in sign). RPBE met it. Trends between faces are barely tested. No measured case had a halogen, a precursor or a large ligand, or was on Mo or a silicide.", "In all 26 whole reactions that were checked against tabulated enthalpies (of metal halides, carbonyls and RuO₄), all four methods put the way from the gaseous precursor to the film too far uphill, by a mean 1.6 to 1.9 eV a molecule (47% to 57% of the mean size). Their spread doesn't show this error, and how it's shared among the steps is unknown.", "A random 162 steps were searched again on PET-MAD alone, about three times as hard and from another seed. In rev-vdW-DF2 its top was over 0.1 eV lower (about 14% of a typical barrier) in 24, and that much higher in 11. Only 10 of the lower ones were converged saddles that lead to the products, and those were at most 0.5 eV lower.", "As a test of the program alone, VASP made r²SCAN+rVV10 single points on the same structures for 1099 steps of smaller fragments without spin. Its barriers differed from our DFT code's by a mean 0.004 eV (0.6% of their mean size), and by at most 0.03."], "outcome": "The top is a saddle that was converged on DFT's forces, with a negative curvature along its mode. DFT relaxations from its two sides gave the structures before and after it. Those could stop at 0.05 eV/Å, so either may be a shelf and no true minimum.", "top_above_the_reactants_eV": {"rev-vdW-DF2": 0.19, "r²SCAN+rVV10": 0.24, "optB88-vdW": 0.22, "RPBE": 0.14, "range": "0.10 eV, 51% of their mean size (0.05 eV without RPBE)"}, "reaction_energy_eV": {"rev-vdW-DF2": -0.09, "r²SCAN+rVV10": -0.16, "optB88-vdW": 0.0, "RPBE": -0.17, "range": "0.17 eV, 162% of their mean size (0.16 eV without RPBE)", "signs": "too near zero to tell"}, "rates": {"about": "By transition-state theory, at kT/h over the highest in free energy of the top and the two sides, with no tunnelling, diffusion or count of equivalent paths. Where two fragments meet, a constant is per site, and is to be multiplied by both coverages. The adsorbate's atoms vibrate harmonically on a rigid slab, with imaginary modes and those under 50 cm⁻¹ raised to that, which understates the entropy of what is loosely bound.", "°C": [200, 300, 400], "forward": {"rev-vdW-DF2_zero_point_change_to_the_top_eV": -0.01, "rev-vdW-DF2_prefactor_over_the_top_at_300_°C_per_s": "4.7e+12", "log10_rate_constant_per_s": {"rev-vdW-DF2": [10.8, 11.1, 11.4], "r²SCAN+rVV10": [10.2, 10.7, 11.0], "optB88-vdW": [10.4, 10.9, 11.1], "RPBE": [11.3, 11.6, 11.8], "range": [1.1, 0.9, 0.8], "range_without_RPBE": [0.6, 0.4, 0.4]}}, "backward": {"rev-vdW-DF2_zero_point_change_to_the_top_eV": 0.0, "rev-vdW-DF2_prefactor_over_the_top_at_300_°C_per_s": "2.5e+12", "log10_rate_constant_per_s": {"rev-vdW-DF2": [9.5, 10.0, 10.3], "r²SCAN+rVV10": [8.2, 8.9, 9.4], "optB88-vdW": [10.1, 10.5, 10.8], "RPBE": [9.2, 9.7, 10.1], "range": [1.9, 1.6, 1.4], "range_without_RPBE": [1.9, 1.6, 1.4]}}}, "in_rev-vdW-DF2": {"apart": {"Al(C2H5)(Cp)*": "Al to 1 Al and 1 Cu; C to 1 Al", "Al(C2H5)*": "Al to 5 Al and 1 Cu", "(Cp)*": "C to 1 Al; C to 1 Cu"}, "along_the_path": {"before": {"eV_against_the_top_on_the_structures_mesh": -0.21, "parting_Al1–C17_Å": 2.24, "bonded": "Al to 1 Al and 1 Cu; C to 1 Al"}, "top": {"eV_against_the_top_on_the_structures_mesh": 0.0, "parting_Al1–C17_Å": 2.93, "bonded": "Al to 2 Al and 1 Cu; C to 1 Al (×2)"}, "after": {"eV_against_the_top_on_the_structures_mesh": -0.16, "parting_Al1–C17_Å": 3.89, "bonded": "Al to 5 Al and 1 Cu; C to 1 Al (×2)"}}, "at_the_top": {"bonds_to_the_slab_Å": {"Al1–Cu(s)": [2.35], "Al1–Al(s)": [2.78, 2.94], "C11–Al(s)": [2.38], "C13–Al(s)": [2.18]}, "own_bonds_Å": {"Al1–C2": 1.99, "C2–C5": 1.53, "C9–C11": 1.4, "C11–C13": 1.46, "C13–C15": 1.43, "C9–C17": 1.42, "C15–C17": 1.4}, "bader_charge_e": -0.06, "bader_charges_e": {"Al1": 1.32, "C2": -0.67, "C5": 0.03, "C9": -0.04, "C11": -0.23, "C13": -0.41, "C15": -0.08, "C17": -0.12}, "work_function_eV": {"clean": 4.6, "with_it": 4.27}, "d_band_centre_of_the_bonded_atoms_when_clean_eV": -3.3, "largest_move_of_a_slab_atom_Å": 0.15, "wavenumbers_cm-1": "88i 39 45 55 71 81 105 111 144 157 171 227 256 278 561 564 591 594 717 744 765 814 819 839 875 895 933 973 986 1004 1048 1054 1106 1154 1206 1235 1316 1352 1363 1388 1404 1442 1444 1451 2901 2921 2944 2975 2998 3046 3090 3110 3122 3131", "structure_Å": "Al1 0.00 0.00 1.30; C2 -1.18 -0.10 2.90; H3 -2.16 0.27 2.56; H4 -0.79 0.67 3.59; C5 -1.32 -1.44 3.61; H6 -0.37 -1.79 4.04; H7 -2.04 -1.38 4.45; H8 -1.68 -2.23 2.93; C9 3.47 0.10 2.76; H10 3.71 1.15 2.92; C11 4.30 -0.84 2.16; H12 5.35 -0.70 1.89; C13 3.57 -2.10 2.09; H14 4.03 -3.09 1.99; C15 2.30 -1.87 2.71; H16 1.53 -2.63 2.85; C17 2.24 -0.53 3.10; H18 1.43 -0.06 3.67; Al(s) 0.60 -2.06 -0.71; Cu(s) 1.62 0.30 -0.38; Al(s) 0.27 2.42 -0.05; Al(s) 3.33 -1.38 0.05"}}, "run_times": ["a search for a fragment's poses with the learned potential PET-MAD (90 atoms): 1,307 s on 16 vCPUs (Intel Xeon).", "a search for a step's saddles with the learned potential PET-MAD (90 atoms): 1,177 s on 16 vCPUs (Intel Xeon).", "rev-vdW-DF2 search for a saddle and its ends in our DFT code, with the learned potential PET-MAD choosing the steps (90 atoms): 556 s on 16 vCPUs (AMD EPYC).", "rev-vdW-DF2 relaxation of a slab in our DFT code (72 atoms): 53 s on 16 vCPUs (Intel Xeon).", "rev-vdW-DF2 single point on a slab in our DFT code, with a search for lower electronic states, 3 runs (72 to 90 atoms): 18 to 689 s each on 16 vCPUs (AMD EPYC, Intel Xeon).", "r²SCAN+rVV10 single point on a slab in our DFT code, with a search for lower electronic states, 2 runs (72 to 90 atoms): 151 to 322 s each on 16 vCPUs (AMD EPYC, Intel Xeon).", "optB88-vdW single point on a slab in our DFT code, with a search for lower electronic states, 2 runs (72 to 90 atoms): 32 to 39 s each on 16 vCPUs (AMD EPYC, Intel Xeon).", "RPBE single point on a slab in our DFT code, with a search for lower electronic states, 2 runs (72 to 90 atoms): 27 to 90 s each on 16 vCPUs (AMD EPYC, Intel Xeon).", "searches for saddles and their ends with a learned potential, and not DFT (90 atoms): 36 s on one shared H100.", "rev-vdW-DF2 force constants of an adsorbate by finite differences in our DFT code, 3 runs (90 atoms): 539 to 1,481 s each on 16 vCPUs (AMD EPYC, Intel Xeon)."]}